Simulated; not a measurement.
{"material": "amorphous SiO₂/largely crystalline HfO₂ with an oxide layer of 50% Al and 50% Eu", "family": "dipole layers between amorphous silica and largely crystalline hafnia", "design": {"dopant": "Eu", "codopant": "Al", "share": 50}, "added_cations_1e14_per_cm2": {"Al": 3.63, "Eu": 3.63}, "method": "Learned potentials made this structure. NEP89 quenched the two films, and PET-MAD relaxed them, and then, with every mass set to 25 u, melted the middle of the stack at 5000 K, held it at 3200 K for 4.5 ps, cooled it to 1400 K in 9 ps and then to 100 K, and relaxed it. r²SCAN in VASP at 420 eV (PAW, Γ point, dipole correction) then relaxed it for up to 12 steps, towards 0.12 eV/Å. Atoms tagged 0 stayed where the potentials put them, and those tagged 2 moved as one body. A threshold shift is the vacuum step of a blank, which is the same stack with a layer of HfO₂, less this stack's. The learned potential is poor for open 4f shells, so it melted Y in place of Eu, and only the DFT relaxation tells the two apart. There Eu is trivalent, with its 4f electrons held in the core, so their levels are left out of the gap. Our DFT code has no PAW file of Eu, Gd or Yb with 4f in the core, so VASP calculated these cells. The undoped ones are our DFT code's.", "check_against_measurements": "This method missed its check: for six elements, differences between mean shifts were 0.32 V off, where 0.25 was allowed and predicting no change gives 0.44. That supports a large change's direction, and not its size. The other quantities are unchecked. Measured with Al alone, in other stacks: +40 mV for each 10¹⁴/cm² (Suarez-Segovia et al., IEEE Electron Device Letters), and +0.12 V for 0.56 nm of its oxide (Zheng et al., IEEE Transactions on Electron Devices, 2022). No measured shift was compared for Eu.", "limits": "There is no silicon channel, gate metal or fixed charge, and the layer was put at the interface by hand. The potentials have no explicit long-range electrostatics. PET-MAD's energies favour large dipoles more than r²SCAN's do, so it probably exaggerates differences between layers. The slab's free faces can set its gap. The melt's height is fixed by an assumed volume for each oxide, which the added thickness mostly repeats.", "note": "This is one small glass. Its step scatters from glass to glass by 0.6 to 1.2 V, depending on the layer, so only the mean of many is a prediction. A state's shares are of its weight inside VASP's PAW spheres, and another division would give other shares.", "zero_of_the_shifts": "The blank only adds HfO₂ to HfO₂, which should shift nothing, yet its vacuum step lies 0.26 ± 0.05 V from that of the stack with no layer, for an unknown cause. So the zero of these shifts is unsure by about that much, and those from the blank were mostly more negative than the measured ones. This layer's mean shift is negative from the blank and positive from the stack with no layer, so the calculation doesn't show which way it moves a threshold.", "threshold_shift_of_all_cells_V": {"mean": -0.202, "standard_error": 0.072, "cells": 128, "mean_from_the_stack_with_no_layer": 0.062}, "r2SCAN": {"vacuum_step_hafnia_less_silica_eV": -1.674, "slab_gap_eV": 4.005, "highest_filled_state_shares": {"O": 0.89, "Si": 0.0, "Hf": 0.06, "Eu": 0.05, "Al": 0.0}, "lowest_empty_state_shares": {"O": 0.15, "Si": 0.0, "Hf": 0.85, "Eu": 0.0, "Al": 0.0}, "threshold_shift_V": 0.124, "largest_force_left_eV_per_angstrom": 0.102, "dopants": {"Al": {"effective_coordination_number": 3.92, "oxygen_bond_angstrom": 1.773, "share_of_its_oxygens_on_Si": 0.36, "share_of_its_oxygens_on_Hf": 0.43}, "Eu": {"effective_coordination_number": 5.48, "oxygen_bond_angstrom": 2.296, "share_of_its_oxygens_on_Si": 0.19, "share_of_its_oxygens_on_Hf": 0.67}}, "Si_O_Si_bridges": 44, "oxygens_on_one_Si": 8, "O_O_bonds": 0}, "structure_from_the_learned_potentials": {"cell_angstrom": [10.5, 10.5, 29.0], "elements": "O O Si O O O O O O O Si O O O Si Si O O Si Si O O Si Si O O Si O Si Si O Si Si Si Si Si O Si Si O Si O Si O O O O O Si O O O O O O Si O O O O O O O Si O O Si O O O O O Hf O O Hf O O O O O Hf Hf Hf O Hf O O O O Hf O O O Hf O O Hf Hf O O O O O O O Hf O O O Hf Hf Hf O O O O O O O O Hf O O O Hf Hf Hf O Hf O Hf O O Hf O O O O Hf Hf Hf O O O O Eu O Eu O O Al O O Al Eu O O O O Al Al O Eu", "tags": "01011101001011010000100101111100011100000000010100001111011111011111100021121221221111222221221111221121121221112112212122112112122221121122122111111111111111111111", "positions_angstrom": [[8.918, 8.432, 8.42], [5.796, 0.826, 13.544], [9.775, 1.052, 7.186], [8.039, 10.242, 10.163], [9.798, 8.367, 10.982], [5.655, 0.491, 10.992], [4.837, 8.443, 8.018], [1.706, 8.42, 11.949], [6.283, 1.078, 8.634], [0.777, 1.049, 6.599], [6.754, 7.672, 12.245], [5.702, 6.305, 5.589], [1.152, 0.022, 10.798], [4.787, 6.57, 9.99], [7.134, 6.383, 6.462], [2.46, 9.687, 11.27], [3.78, 4.45, 5.334], [2.109, 9.531, 5.474], [1.842, 8.138, 6.315], [5.511, 2.351, 7.988], [7.854, 7.456, 13.412], [2.535, 3.349, 7.288], [4.111, 5.93, 5.985], [7.908, 3.926, 10.424], [6.579, 3.515, 7.765], [3.512, 10.313, 12.355], [0.512, 1.272, 10.01], [4.353, 4.367, 11.599], [0.123, 8.278, 12.379], [8.54, 8.701, 10.005], [4.159, 5.885, 7.609], [8.142, 3.76, 7.487], [2.794, 3.078, 8.857], [0.644, 2.6, 12.64], [2.756, 4.421, 11.472], [1.715, 6.239, 13.753], [8.94, 2.442, 6.887], [2.239, 0.499, 6.172], [9.228, 8.556, 6.829], [8.087, 7.658, 6.06], [5.133, 6.892, 8.452], [8.111, 5.044, 6.462], [3.501, 2.99, 6.024], [4.367, 2.756, 9.057], [4.866, 2.257, 6.514], [10.391, 2.141, 11.248], [2.849, 6.98, 5.666], [6.474, 4.624, 10.238], [3.508, 9.333, 8.347], [3.264, 0.193, 7.453], [6.653, 6.576, 8.004], [2.259, 8.384, 7.884], [7.353, 7.821, 10.716], [2.326, 5.713, 12.335], [2.095, 3.146, 12.189], [5.161, 10.406, 12.415], [0.204, 7.961, 6.372], [2.428, 4.336, 9.867], [7.597, 2.316, 10.678], [5.911, 6.289, 12.298], [5.764, 8.896, 12.588], [0.939, 1.536, 13.798], [8.663, 4.085, 8.998], [6.93, 0.924, 10.128], [3.377, 9.49, 9.94], [8.651, 4.756, 11.566], [5.381, 5.458, 11.03], [1.796, 1.919, 9.299], [2.582, 7.449, 14.407], [9.102, 10.183, 6.577], [2.8, 1.732, 5.241], [9.939, 0.973, 8.806], [10.297, 8.01, 23.332], [5.008, 10.444, 20.129], [10.361, 5.054, 17.85], [6.796, 2.763, 23.334], [8.956, 7.266, 16.263], [1.549, 4.056, 23.706], [3.296, 1.287, 21.945], [6.68, 10.078, 17.833], [10.295, 9.262, 21.748], [3.296, 2.761, 23.332], [4.701, 1.134, 17.076], [10.39, 9.319, 19.629], [1.677, 10.15, 15.578], [8.614, 6.394, 18.032], [8.547, 1.617, 23.759], [3.296, 6.538, 21.947], [6.798, 6.537, 21.946], [8.545, 9.306, 23.706], [8.547, 5.425, 22.234], [8.511, 10.15, 20.051], [10.297, 6.54, 21.943], [1.545, 1.615, 23.757], [1.61, 1.229, 18.226], [3.127, 5.28, 18.098], [3.438, 7.773, 17.763], [10.268, 4.007, 19.639], [3.297, 8.011, 23.334], [5.046, 1.615, 23.758], [1.545, 0.042, 20.072], [10.008, 7.512, 18.908], [10.296, 1.289, 21.946], [1.312, 2.73, 19.53], [4.789, 9.672, 16.04], [5.047, 6.865, 23.758], [2.932, 8.673, 15.962], [6.796, 9.261, 21.75], [10.296, 4.012, 21.752], [10.307, 0.027, 17.962], [6.62, 9.225, 19.69], [7.954, 1.347, 17.681], [6.798, 8.01, 23.333], [1.148, 7.84, 16.721], [8.801, 2.716, 19.066], [5.042, 4.056, 23.707], [8.543, 4.057, 23.708], [4.98, 7.906, 19.8], [6.797, 1.288, 21.947], [3.104, 10.359, 17.926], [8.549, 6.865, 23.759], [5.046, 0.175, 22.234], [7.026, 5.013, 17.931], [1.479, 5.236, 20.081], [3.296, 4.011, 21.749], [3.151, 3.929, 19.53], [6.934, 3.833, 19.542], [1.545, 0.176, 22.231], [5.078, 4.79, 19.931], [5.046, 5.426, 22.234], [5.046, 9.305, 23.707], [8.545, 0.176, 22.234], [6.796, 4.01, 21.751], [1.724, 8.034, 19.745], [3.406, 9.148, 19.574], [1.544, 9.306, 23.705], [6.336, 2.178, 18.681], [8.579, 5.181, 20.079], [3.296, 9.26, 21.749], [10.296, 2.761, 23.334], [1.57, 6.677, 18.284], [1.546, 5.426, 22.234], [1.545, 6.865, 23.759], [6.448, 1.679, 16.245], [0.122, 6.67, 13.05], [3.533, 2.34, 18.388], [10.326, 3.896, 15.748], [8.915, 2.18, 16.15], [10.107, 9.183, 15.745], [10.158, 9.196, 13.587], [6.362, 7.373, 16.021], [9.32, 5.226, 13.074], [1.328, 5.181, 14.875], [10.175, 3.674, 13.392], [1.968, 1.347, 15.186], [5.208, 6.438, 18.182], [3.62, 1.678, 15.61], [7.223, 7.561, 18.772], [1.163, 2.24, 16.543], [7.934, 9.95, 15.556], [7.757, 6.758, 15.033], [6.473, 9.155, 16.236], [8.511, 5.182, 14.658], [7.581, 1.328, 14.499]]}, "structure_after_r2SCAN": {"cell_angstrom": [10.5, 10.5, 29.0], "elements": "O O Si O O O O O O O Si O O O Si Si O O Si Si O O Si Si O O Si O Si Si O Si Si Si Si Si O Si Si O Si O Si O O O O O Si O O O O O O Si O O O O O O O Si O O Si O O O O O Hf O O Hf O O O O O Hf Hf Hf O Hf O O O O Hf O O O Hf O O Hf Hf O O O O O O O Hf O O O Hf Hf Hf O O O O O O O O Hf O O O Hf Hf Hf O Hf O Hf O O Hf O O O O Hf Hf Hf O O O O Eu O Eu O O Al O O Al Eu O O O O Al Al O Eu", "tags": "01011101001011010000100101111100011100000000010100001111011111011111100021121221221111222221221111221121121221112112212122112112122221121122122111111111111111111111", "positions_angstrom": [[8.918, 8.432, 8.42], [5.671, 0.824, 13.5], [9.775, 1.052, 7.186], [8.048, 10.252, 10.187], [9.762, 8.266, 10.9], [5.631, 0.445, 10.964], [4.837, 8.443, 8.018], [1.708, 8.338, 11.796], [6.283, 1.078, 8.634], [0.777, 1.049, 6.599], [6.713, 7.672, 12.176], [5.702, 6.305, 5.589], [1.113, 0.001, 10.779], [4.761, 6.576, 9.989], [7.134, 6.383, 6.462], [2.43, 9.667, 11.225], [3.78, 4.45, 5.334], [2.109, 9.531, 5.474], [1.842, 8.138, 6.315], [5.511, 2.351, 7.988], [7.883, 7.466, 13.28], [2.535, 3.349, 7.288], [4.111, 5.93, 5.985], [7.862, 3.929, 10.394], [6.579, 3.515, 7.765], [3.446, 10.292, 12.336], [0.516, 1.267, 9.987], [4.358, 4.341, 11.585], [0.135, 8.256, 12.257], [8.506, 8.695, 9.977], [4.159, 5.885, 7.609], [8.142, 3.76, 7.487], [2.794, 3.078, 8.857], [0.644, 2.665, 12.54], [2.767, 4.39, 11.43], [1.724, 6.238, 13.681], [8.94, 2.442, 6.887], [2.239, 0.499, 6.172], [9.228, 8.556, 6.829], [8.087, 7.658, 6.06], [5.133, 6.892, 8.452], [8.111, 5.044, 6.462], [3.501, 2.99, 6.024], [4.367, 2.756, 9.057], [4.866, 2.257, 6.514], [10.372, 2.162, 11.189], [2.849, 6.98, 5.666], [6.428, 4.616, 10.171], [3.508, 9.333, 8.347], [3.264, 0.193, 7.453], [6.653, 6.576, 8.004], [2.259, 8.384, 7.884], [7.274, 7.848, 10.642], [2.284, 5.668, 12.266], [2.143, 3.072, 12.106], [5.091, 10.375, 12.38], [0.204, 7.961, 6.372], [2.421, 4.349, 9.832], [7.553, 2.318, 10.7], [5.914, 6.264, 12.269], [5.697, 8.864, 12.562], [0.825, 1.669, 13.779], [8.663, 4.085, 8.998], [6.912, 0.912, 10.129], [3.382, 9.515, 9.926], [8.564, 4.797, 11.52], [5.363, 5.446, 11.002], [1.813, 1.905, 9.3], [2.614, 7.469, 14.247], [9.102, 10.183, 6.577], [2.8, 1.732, 5.241], [9.939, 0.973, 8.806], [10.248, 7.909, 23.04], [4.961, 10.339, 19.852], [10.338, 5.011, 17.622], [6.747, 2.661, 23.043], [8.886, 7.255, 16.101], [1.5, 3.954, 23.414], [3.247, 1.186, 21.653], [6.644, 10.005, 17.573], [10.246, 9.161, 21.457], [3.248, 2.66, 23.041], [4.709, 1.095, 16.891], [10.356, 9.235, 19.368], [1.681, 10.17, 15.362], [8.585, 6.313, 17.826], [8.498, 1.516, 23.467], [3.247, 6.437, 21.655], [6.749, 6.436, 21.654], [8.496, 9.204, 23.415], [8.498, 5.324, 21.942], [8.465, 10.082, 19.776], [10.248, 6.438, 21.651], [1.496, 1.514, 23.465], [1.612, 1.144, 18.04], [3.04, 5.183, 17.827], [3.371, 7.701, 17.531], [10.236, 3.931, 19.379], [3.248, 7.91, 23.042], [4.997, 1.514, 23.466], [1.508, -0.046, 19.82], [9.973, 7.439, 18.673], [10.247, 1.187, 21.654], [1.277, 2.668, 19.299], [4.743, 9.657, 15.805], [4.998, 6.764, 23.467], [2.899, 8.694, 15.79], [6.747, 9.16, 21.458], [10.247, 3.911, 21.46], [10.287, -0.028, 17.739], [6.582, 9.136, 19.414], [7.928, 1.27, 17.462], [6.749, 7.909, 23.042], [1.107, 7.844, 16.512], [8.77, 2.663, 18.789], [4.993, 3.955, 23.415], [8.494, 3.956, 23.417], [4.954, 7.82, 19.511], [6.748, 1.187, 21.655], [3.091, 10.271, 17.68], [8.5, 6.764, 23.467], [4.997, 0.074, 21.942], [7.04, 4.904, 17.648], [1.43, 5.167, 19.821], [3.247, 3.91, 21.457], [3.1, 3.861, 19.264], [6.9, 3.754, 19.268], [1.496, 0.074, 21.939], [5.038, 4.691, 19.636], [4.997, 5.324, 21.942], [4.997, 9.204, 23.415], [8.496, 0.075, 21.942], [6.747, 3.909, 21.459], [1.673, 7.966, 19.479], [3.376, 9.033, 19.308], [1.496, 9.205, 23.413], [6.302, 2.082, 18.472], [8.542, 5.1, 19.814], [3.248, 9.159, 21.458], [10.248, 2.66, 23.043], [1.514, 6.612, 18.015], [1.497, 5.324, 21.942], [1.496, 6.764, 23.467], [6.453, 1.657, 16.056], [0.124, 6.692, 13.003], [3.517, 2.233, 18.216], [10.344, 3.803, 15.564], [8.941, 2.031, 15.949], [10.056, 9.22, 15.564], [10.197, 9.273, 13.381], [6.278, 7.339, 15.785], [9.294, 5.319, 12.969], [1.399, 5.205, 14.84], [10.252, 3.84, 13.198], [1.981, 1.362, 15.044], [5.17, 6.345, 17.821], [3.624, 1.705, 15.462], [7.198, 7.474, 18.535], [1.195, 2.21, 16.426], [7.846, 9.903, 15.267], [7.708, 6.728, 14.88], [6.41, 9.125, 15.962], [8.458, 5.164, 14.52], [7.586, 1.351, 14.228]]}, "run_times": ["melt and quench of 2 cells with the learned potential PET-MAD, 64 runs (164 atoms): 2,429 to 6,359 s each on 4 vCPUs (AMD EPYC, Intel Xeon).", "r²SCAN relaxation in VASP, 128 runs (164 atoms): 1,006 to 4,947 s each on 16 vCPUs (AMD EPYC, Intel Xeon).", "HSE06 single point in VASP, 4 runs (164 atoms): 1,212 to 1,855 s each on 16 vCPUs (AMD EPYC)."]}